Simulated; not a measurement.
{"formula": "Fe14CoAl", "space_group": "Cmmm", "property": "surface energy and work function", "of": {"face": "(1 1 0)", "terminations": ["Fe3Al, with 4 Fe at 1.18 Å beneath it as cut", "4 Fe, with Fe3Co at 1.17 Å beneath it as cut"]}, "method": {"name": "r²SCAN on a slab", "program": "dft", "known_error": "In our r²SCAN tests on four faces of Fe and Ni, work functions were 0.25 to 1.0 eV too low, and Fe's mean surface energy matched measurement; other magnets' are untested."}, "notes": ["The slab was started in the crystal's magnetic order, and no other was tried at the face.", "The surface stress is rough: in our test on one face of a metal, it went from 0.8 to 1.9 N/m with the mesh and the thickness.", "The moments are sizes, for each element's outermost atoms, however deep those lie. Each is within a sphere whose radius is about 0.4 of its atom's shortest bond, so a change in that bond at the face changes the value by that alone.", "The cut breaks 57.4 Fe–Fe (2.47 to 2.89 Å), 12.5 Fe–Al (2.48 to 2.82 Å), 2.5 Co–Al (2.89 Å) and 2.5 Fe–Co (2.48 Å) bonds per nm², for the two new faces together.", "The slab's two sides differ, so its energy and stress are their means, and any pair of numbers is in the order of the terminations.", "The slab is bare and stoichiometric. A learned potential (PET-OMat) chose its cut and starting positions, from which r²SCAN relaxed it, with its middle held. A reconstruction may have been missed, and no other thickness was tried.", "The remaining notes are on the crystal's structure and ground state.", "r²SCAN puts the magnetic metals Cr, Fe and Co too low in energy beside many of their compounds, so one that has been made can seem unstable, most of all where that element is among its competing phases.", "r²SCAN can give a metal moments that are too large, or that the real one lacks, and can choose the wrong order."], "structure": {"cell": {"a": 5.775, "b": 8.08, "c": 8.069}, "sites": [["Fe", "2a", 0, 0, 0], ["Fe", "2b", 0.5, 0, 0], ["Fe", "4e", 0.25, 0.25, 0], ["Fe", "4f", 0.25, 0.25, 0.5], ["Fe", "8n", 0, 0.2452, 0.2513], ["Fe", "8o", 0.2583, 0, 0.2485], ["Co", "2c", 0.5, 0, 0.5], ["Al", "2d", 0, 0, 0.5]], "relaxed_in": "r²SCAN", "starting_structure": "a calculated one from the Alexandria database", "slab": {"atoms": 48, "thickness_A": 14.1, "surface_cell": {"a": 4.97, "b": 8.07, "gamma": 90.0}}}, "values": {"mean_surface_energy_J_per_m2": 2.56, "work_function_eV": [4.18, 3.99], "mean_tensile_surface_stress_averaged_over_directions_N_per_m": 2.1, "outer_atoms_move_out_from_slab_middle_A": [{"Fe": {"least": -0.18, "greatest": -0.06}, "Al": 0.09}, {"Fe": -0.08}], "moment_within_spheres_of_topmost_atoms_μB": [{"Fe": 2.97, "Co": 1.96}, {"Fe": 3.04, "Co": 1.95}], "their_moment_within_spheres_in_the_crystal_μB": [{"Fe": 2.79, "Co": 1.95}, {"Fe": 2.75, "Co": 1.95}]}, "ground_state": {"method": "r²SCAN", "program": "dft", "energy_above_hull_meV_per_atom": 11, "magnetic_order": "ferromagnetic"}, "run_times": {"this_property": ["The learned potential PET-OMat, first guess at the structure, which DFT may not use (16 atoms): 9 s on 4 vCPUs (AMD EPYC).", "The learned potential PET-OMat, screening and relaxations of candidate slabs, 3 runs (at most 96 atoms): from 32 s (1 face) to 86 s (12 faces) on 16 vCPUs (AMD EPYC), summing to 3.0 min.", "r²SCAN relaxation in a fixed cell, 3 runs (spin-polarised, cell with vacuum, 5 steps): from 89 s (32 atoms, 64 k-points) to 5.8 min (48 atoms, 32 k-points) on 16 vCPUs (AMD EPYC), summing to 11 min.", "r²SCAN single point, 6 runs (spin-polarised): from 57 s (16 atoms, 1,089 k-points) to 5.9 min (48 atoms, 66 k-points, cell with vacuum) on 16 vCPUs, summing to 18 min.", "Together these used 8.7 vCPU-hours.", "These runs were for 3 cuts of its faces together."]}}